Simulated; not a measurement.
{"formula": "Co3Ir2", "space_group": "P2/c", "property": "electric field gradients and quadrupole couplings", "method": {"name": "r²SCAN", "program": "dft", "known_error": "These runs use the DFT code's usual PAW data, as the ground state did."}, "notes": ["The gradients are for atoms at rest. Vzz is the tensor's principal value of largest size. A coupling is the size of eQVzz/h, for the isotope's tabulated quadrupole moment Q (Stone, IAEA, INDC(NDS)-0833, 2021). A site's number counts its element's sites in the structure's order.", "Spin–orbit coupling is left out, which can move the gradients at and beside Ir. In our tests it moved some heavy elements' by next to nothing, and Bi's in Bi₂Se₃ by over half.", "The gradients are those of the magnetic state, whose order, uneven filling of the orbitals or slight distortion can give a site a gradient or an asymmetry that the structure's symmetry forbids. Where it makes a site's atoms differ, the largest is given. An NQR line leaves out the hyperfine field of that order, which would split it.", "The remaining notes are on the crystal's structure and ground state.", "r²SCAN puts the magnetic metals Cr, Fe and Co too low in energy beside many of their compounds, so one that has been made can seem unstable, most of all where that element is among its competing phases.", "r²SCAN can give a metal moments that are too large, or that the real one lacks, and can choose the wrong order."], "caution": "Some of these results are doubtful; see the notes after them.", "values": {"sites": {"Co1": {"Vzz_1e21_V_per_m2": -1.39, "asymmetry": 0.69, "isotope": "59Co", "quadrupole_coupling_size_MHz": 14.1, "highest_NQR_line_MHz": 2.87}, "Co2": {"Vzz_1e21_V_per_m2": 1.51, "asymmetry": 0.58, "isotope": "59Co", "quadrupole_coupling_size_MHz": 15.4, "highest_NQR_line_MHz": 3.18}, "Co3": {"Vzz_1e21_V_per_m2": -2.01, "asymmetry": 0.63, "isotope": "59Co", "quadrupole_coupling_size_MHz": 20.4, "highest_NQR_line_MHz": 4.19}, "Co4": {"Vzz_1e21_V_per_m2": 1.8, "asymmetry": 0.91, "isotope": "59Co", "quadrupole_coupling_size_MHz": 18.3, "highest_NQR_line_MHz": 3.56}, "Ir1": {"Vzz_1e21_V_per_m2": -6.67, "asymmetry": 0.74, "Vzz_axis": "at 56° to its shortest bond (to Co)", "isotope": "191Ir", "quadrupole_coupling_size_MHz": 132, "highest_NQR_line_MHz": 71.5}, "Ir2": {"Vzz_1e21_V_per_m2": -5.44, "asymmetry": 0.63, "Vzz_axis": "at 47° to its shortest bond (to Co)", "isotope": "191Ir", "quadrupole_coupling_size_MHz": 107, "highest_NQR_line_MHz": 57.1}}}, "structure": {"cell": {"a": 11.41, "b": 4.479, "c": 4.933, "beta": 96.78}, "sites": [["Co", "2e", 0, 0.0824, 0.25], ["Co", "2f", 0.5, 0.589, 0.25], ["Co", "4g", 0.0856, 0.4083, 0.9189], ["Co", "4g", 0.409, 0.086, 0.3668], ["Ir", "4g", 0.1962, 0.0958, 0.5763], ["Ir", "4g", 0.3099, 0.4073, 0.9742]], "relaxed_in": "r²SCAN", "starting_structure": "a calculated one from the Alexandria database"}, "ground_state": {"method": "r²SCAN", "program": "dft", "energy_above_hull_meV_per_atom": 72, "magnetic_order": "ferromagnetic"}, "notes_on_the_results": {"notes": ["By Löwdin's projections in the DFT code, Ir1's d orbitals hold 7.99 electrons, and dxy + dx²−y² − (dxz + dyz)/2 − dz² is +0.13, with z along the axis of Vzz; Ir2's d orbitals hold 7.99 electrons, and dxy + dx²−y² − (dxz + dyz)/2 − dz² is +0.04, with z along the axis of Vzz. These counts move charge from anions to cations, so they compare only between sites with like neighbours, and to about 0.03 electron. A positive imbalance makes Vzz more positive, but uneven p orbitals, which aren't counted, often outweigh it.", "The gradient at Ir1 and Ir2 is less sure than the known error says.", "At Co1, Co2, Co3 and Co4, a coarser mesh of k-points may change the gradient by up to a quarter, or by 0.04 × 10²¹ V/m² where it is small.", "Where the asymmetry is near 1, Vzz's sign and axis say little."]}, "run_times": {"this_property": ["r²SCAN single point with electric field gradients (20 atoms, 770 k-points, spin-polarised): 6.0 min on 16 vCPUs (Intel Xeon).", "r²SCAN single point with electric field gradients on a coarser k-mesh as a check (20 atoms, 384 k-points, spin-polarised): 5.5 min on 16 vCPUs (Intel Xeon).", "r²SCAN single point (20 atoms, 384 k-points, spin-polarised): 5.2 min on 16 vCPUs (Intel Xeon).", "Together these used 4.5 vCPU-hours."]}}